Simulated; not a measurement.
{"formula": "NiCr2Se4", "space_group": "C2/m", "property": "band gap", "method": {"name": "HSE06, without phonons or spin–orbit coupling", "program": "dft", "known_error": "In our tests on 44 magnetic insulators of 3d metals, HSE06 missed the measured gap, mostly an edge of absorption, by 0.7 eV on average, and was usually too wide."}, "notes": ["Whether the gap is direct is judged in the zone of the magnetic cell, which is twice as large as the crystal's primitive cell and folds its bands.", "HSE06 can open a false gap in a magnetic chalcogenide, pnictide or intermetallic compound of V, Cr, Fe, Co or Ni that is really a metal, or make a real gap far too wide: in one of our tests three times the measured one.", "The remaining notes are on the crystal's structure and ground state.", "r²SCAN's large moments can open a gap in a chalcogenide or pnictide of Fe, Co or Ni that is really a metal, as FeSe is, though a real gap may also be over twice as wide.", "r²SCAN can choose the wrong magnetic order, or give one to a crystal that really has none."], "structure": {"cell": {"a": 13.06, "b": 3.639, "c": 6.237, "beta": 117.44}, "sites": [["Ni", "2a", 0, 0, 0], ["Cr", "4i", 0.2597, 0, 0.2793], ["Se", "4i", 0.1196, 0, 0.4489], ["Se", "4i", 0.3672, 0, 0.0248]], "relaxed_in": "r²SCAN", "starting_structure": "a calculated one from the Materials Project"}, "values": {"band_gap_eV": 0.99, "gap_type": "direct", "least_direct_gap_eV": 0.99}, "ground_state": {"method": "r²SCAN", "program": "dft", "energy_above_hull_meV_per_atom": 4, "band_gap_eV": 0.25, "magnetic_order": "antiferromagnetic"}, "run_times": {"this_property": ["HSE06 single point with band energies, 2 runs (14 atoms, 36 k-points, spin-polarised): 57 s (bands at 6 k-points) and 78 s (bands at 5 k-points) on 16 vCPUs.", "PBEsol+U single point, 6 runs (14 atoms, 15 k-points, spin-polarised): 10 to 36 s each on 4 vCPUs (Intel Xeon), summing to 2.6 min.", "PBEsol+U search for the lowest filling of the orbitals (14 atoms, 15 k-points, spin-polarised, light settings): 1.7 min on 4 vCPUs (Intel Xeon).", "HSE06 single point with band energies (14 atoms, 36 k-points, bands at 6 k-points, spin-polarised): 6.2 min on 16 vCPUs (Intel Xeon).", "Together these used 2.5 vCPU-hours."]}}